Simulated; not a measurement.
{"step": "NH2NH* → NHNH* + H*", "face": "Rh(211)", "about": "Part of a network of reactions for the thermal atomic layer deposition of Rh on itself. The slab was cut from the crystal at rev-vdW-DF2's lattice (a = 3.811 Å), and is 8.4 Å thick, with its lowest 50% of atoms held. It has (111) terraces three atoms wide, between (100) steps. In rev-vdW-DF2's tests of this slab with Cl, CO and an adatom, a finer k-mesh than the energies' moved an energy of adsorption by up to 0.02 eV (1.3%), a wider cell (where the site was the same) by 0.006 eV (0.4%), and more held layers by 0.03 eV (1.7%), where the percentages are of those energies' mean size. The clean slab has no moment in rev-vdW-DF2, but r²SCAN+rVV10 has a magnetic state that is 2 meV an atom lower, which isn't used.", "method": "Plane-wave PAW DFT in our DFT code. rev-vdW-DF2 made the structures and vibrations, from starts that learned potentials proposed, and r²SCAN+rVV10, optB88-vdW and RPBE are single points on those structures. optB88-vdW is close kin to rev-vdW-DF2, so their agreement shows little, and RPBE has no dispersion, so it binds large fragments too weakly. A star marks what is adsorbed. Each fragment is alone in its cell on a clean face, where a film that grows is crowded and rough. Energies are electronic, with no zero-point energy unless they say so. The slab is Rh72, with its lowest 36 atoms held, in a cell of 1.07 nm² by 25 Å, with a dipole correction. Its k-mesh is 2×2 shifted for structures and 3×3 for energies, which are extrapolated from a Gaussian smearing of 0.2 eV. Each energy had a search for lower electronic states. rev-vdW-DF2's also tested for a magnet, and the other methods have spin only where it found one. Wavenumbers are with the slab held still, so by the reduced mass the stretch of a bond to one of its atoms is too low, by up to about half where that atom is much the lighter. Reactants and products are each at their lowest found, and apart, from runs that aren't among those timed here. Atoms count as bonded within 1.22 times the sum of their covalent radii plus 0.1 Å, and hollows of different stacking aren't told apart.", "search": "The learned potential PET-MAD began 18 scans and 40 guesses with the bonds half made, and refined the lowest, which it also tried at 24 other places. Another learned potential climbed from 32 copies of the lowest tops. DFT tried 2 of the lowest paths, and a lower one may exist. Moves between sites and conformers are taken to be faster than the step. One calculator jumped between all these structures, which is the likely cause of any warning on its trajectory's energy.", "known_errors": ["Against 15 barriers of small molecules on Ru, Rh, Ir and NiAl, derived from measurements (three are those of functionals that match molecular beams, one of them RPBE), the mean absolute error was 0.41 eV (46% of the mean size) in rev-vdW-DF2, 0.50 (55%) in r²SCAN+rVV10, 0.35 (39%) in optB88-vdW and 0.16 (18%) in RPBE. On average rev-vdW-DF2 put the 7 from the gas 0.56 eV (77%) too low, the 5 splittings on the surface 0.29 eV (31%) too low and the 3 recombinations 0.28 eV (22%) too high. In rev-vdW-DF2, 29 differences between them of over 0.2 eV (0.87 on average) were 58% off, and 86% had the right sign. So rev-vdW-DF2 missed our pass mark (0.2 eV and 25%, with differences under 50% off and 85% right in sign). RPBE met it. Trends between faces are barely tested. No measured case had a halogen, a precursor or a large ligand, or was on Mo or a silicide.", "A random 162 steps were searched again on PET-MAD alone, about three times as hard and from another seed. In rev-vdW-DF2 its top was over 0.1 eV lower (about 14% of a typical barrier) in 24, and that much higher in 11. Only 10 of the lower ones were converged saddles that lead to the products, and those were at most 0.5 eV lower.", "As a test of the program alone, VASP made r²SCAN+rVV10 single points on the same structures for 1099 steps of smaller fragments without spin. Its barriers differed from our DFT code's by a mean 0.004 eV (0.6% of their mean size), and by at most 0.03."], "outcome": "The top is a saddle that was converged on DFT's forces, with a negative curvature along its mode. DFT relaxations from its two sides gave the structures before and after it. Those could stop at 0.05 eV/Å, so either may be a shelf and no true minimum.", "top_above_the_reactants_eV": {"rev-vdW-DF2": 0.96, "r²SCAN+rVV10": 0.97, "optB88-vdW": 1.04, "RPBE": 1.18, "range": "0.22 eV, 21% of their mean size (0.08 eV without RPBE)"}, "reaction_energy_eV": {"rev-vdW-DF2": -0.28, "r²SCAN+rVV10": -0.41, "optB88-vdW": -0.2, "RPBE": 0.01, "range": "0.42 eV, 187% of their mean size (0.21 eV without RPBE)", "signs": "too near zero to tell"}, "rates": {"about": "By transition-state theory, at kT/h over the highest in free energy of the top and the two sides, with no tunnelling, diffusion or count of equivalent paths. Where two fragments meet, a constant is per site, and is to be multiplied by both coverages. The adsorbate's atoms vibrate harmonically on a rigid slab, with imaginary modes and those under 50 cm⁻¹ raised to that, which understates the entropy of what is loosely bound.", "°C": [200, 300, 400], "forward": {"rev-vdW-DF2_zero_point_change_to_the_top_eV": -0.24, "rev-vdW-DF2_prefactor_over_the_top_at_300_°C_per_s": "1.2e+13", "log10_rate_constant_per_s": {"rev-vdW-DF2": [5.4, 6.8, 7.8], "r²SCAN+rVV10": [5.2, 6.7, 7.7], "optB88-vdW": [4.5, 6.1, 7.2], "RPBE": [3.0, 4.8, 6.1], "range": [2.4, 2.0, 1.7], "range_without_RPBE": [0.9, 0.7, 0.6]}}, "backward": {"rev-vdW-DF2_zero_point_change_to_the_top_eV": -0.09, "rev-vdW-DF2_prefactor_over_the_top_at_300_°C_per_s": "1.7e+13", "log10_rate_constant_per_s": {"rev-vdW-DF2": [0.9, 3.1, 4.7], "r²SCAN+rVV10": [-0.7, 1.8, 3.6], "optB88-vdW": [0.9, 3.1, 4.7], "RPBE": [1.6, 3.7, 5.2], "range": [2.3, 1.9, 1.6], "range_without_RPBE": [1.6, 1.3, 1.1]}}}, "in_rev-vdW-DF2": {"apart": {"NH2NH*": "N to 2 Rh; N to 1 Rh", "H*": "H to 2 Rh", "NHNH*": "N to 2 Rh (×2)"}, "along_the_path": {"before": {"eV_against_the_top_on_the_structures_mesh": -0.73, "parting_N3–H4_Å": 1.04, "bonded": "N to 2 Rh; N to 1 Rh"}, "top": {"eV_against_the_top_on_the_structures_mesh": 0.0, "parting_N3–H4_Å": 1.51, "bonded": "N to 2 Rh; N to 1 Rh; H to 2 Rh"}, "after": {"eV_against_the_top_on_the_structures_mesh": -1.1, "parting_N3–H4_Å": 3.16, "bonded": "N to 2 Rh (×2); H to 3 Rh"}}, "at_the_top": {"bonds_to_the_slab_Å": {"N1–Rh(s)": [2.02, 2.09], "N3–Rh(s)": [2.12], "H4–Rh(s)": [1.9, 1.94]}, "own_bonds_Å": {"N1–H2": 1.03, "N1–N3": 1.4, "N3–H5": 1.03}, "bader_charge_e": -0.33, "bader_charges_e": {"N1": -0.59, "H2": 0.38, "N3": -0.58, "H4": 0.09, "H5": 0.37}, "work_function_eV": {"clean": 5.15, "with_it": 4.57}, "d_band_centre_of_the_bonded_atoms_when_clean_eV": -1.76, "largest_move_of_a_slab_atom_Å": 0.14, "wavenumbers_cm-1": "1212i 177 248 348 394 477 567 690 765 941 966 1181 1325 3278 3318", "structure_Å": "N1 0.00 0.00 0.73; H2 0.72 0.01 1.46; N3 -1.05 0.89 0.99; H4 -0.58 2.11 0.24; H5 -1.09 1.14 1.99; Rh(s) 0.69 0.14 -1.24; Rh(s) -0.79 -1.72 0.02; Rh(s) -2.79 0.12 0.06; Rh(s) -1.43 1.86 -1.45; Rh(s) 1.01 2.71 -0.68"}}, "run_times": ["a search for a fragment's poses with the learned potential PET-MAD (77 atoms): 141 s on 16 vCPUs (AMD EPYC).", "a search for a step's saddles with the learned potential PET-MAD (77 atoms): 1,636 s on 16 vCPUs (Intel Xeon).", "rev-vdW-DF2 search for a saddle and its ends in our DFT code, with the learned potential PET-MAD choosing the steps (77 atoms): 2,879 s on 16 vCPUs (Intel Xeon).", "rev-vdW-DF2 relaxation of a slab in our DFT code (72 atoms): 34 s on 16 vCPUs (AMD EPYC).", "rev-vdW-DF2 single point on a slab in our DFT code, with a search for lower electronic states, 3 runs (72 to 77 atoms): 25 to 446 s each on 16 vCPUs (AMD EPYC).", "r²SCAN+rVV10 single point on a slab in our DFT code, with a search for lower electronic states, 2 runs (72 to 77 atoms): 122 to 357 s each on 16 vCPUs (AMD EPYC, Intel Xeon).", "optB88-vdW single point on a slab in our DFT code, with a search for lower electronic states, 2 runs (72 to 77 atoms): 38 to 65 s each on 16 vCPUs (AMD EPYC, Intel Xeon).", "RPBE single point on a slab in our DFT code, with a search for lower electronic states, 2 runs (72 to 77 atoms): 29 to 54 s each on 16 vCPUs (AMD EPYC, Intel Xeon).", "searches for saddles and their ends with a learned potential, and not DFT (77 atoms): 28 s on one shared H100.", "rev-vdW-DF2 force constants of an adsorbate by finite differences in our DFT code (77 atoms): 458 s on 16 vCPUs (AMD EPYC)."]}